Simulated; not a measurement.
{"formula": "Sr3Rh2Pd2Sb4", "space_group": "P-3m1", "property": "Bader charges", "method": {"name": "r²SCAN+rVV10, with Bader's analysis of the density", "program": "our DFT code", "known_error": "In our tests on over 100 crystals, our DFT code's and VASP's mean charges of an element differed by 0.01 e in the median, and by about 0.3 e at most, in perchlorates, where our DFT code's match a calculation with all the electrons."}, "notes": ["Sites are numbered by element in the order of the structure's list, and are given only where an element's atoms differ by 0.05 e or more.", "A Bader charge is not an oxidation state: in a salt it's usually smaller, and in an alloy it also counts how the atoms share the space.", "Our own script averages the atoms' charges, and gives any maximum of the density on a bond between two like atoms of a non-metal or metalloid to those atoms.", "Electrons between the atoms, as in an electride, count as an atom's unless the density has a maximum there.", "The values leave out spin–orbit coupling."], "values": {"mean_charges_e": {"Sr": 1.42, "Rh": -0.57, "Pd": -0.86, "Sb": -0.35}, "charges_of_unlike_sites_e": {"Sb1": -0.63, "Sb2": -0.08}, "mean_basin_volumes_Å3": {"Sr": 19.8, "Rh": 24.3, "Pd": 26.3, "Sb": 31.1}}, "structure": {"cell": {"a": 4.451, "c": 16.618}, "sites": [["Sr", "1a", 0, 0, 0], ["Sr", "2c", 0, 0, 0.2744], ["Rh", "2d", "1/3", "2/3", 0.4398], ["Pd", "2d", "1/3", "2/3", 0.8588], ["Sb", "2d", "1/3", "2/3", 0.1381], ["Sb", "2d", "1/3", "2/3", 0.5926]], "relaxed_in": "r²SCAN+rVV10", "starting_structure": "a calculated one from the Alexandria database"}, "ground_state": {"method": "r²SCAN+rVV10", "program": "our DFT code", "energy_above_hull_meV_per_atom": 82, "magnetic_order": "none"}, "run_times": {"this_property": ["Our DFT code, r²SCAN+rVV10 single point with Bader charges (11 atoms, 363 k-points): 28 s on 16 vCPUs (Intel Xeon)."]}}